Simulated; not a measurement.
{"formula": "SrGaIrO5", "space_group": "C2/c", "property": "magnetic ordering temperature, exchange couplings and magnons", "method": {"name": "r²SCAN linear response, with a classical Monte Carlo", "program": "The DFT code and UppASD 6.0.2", "known_error": "On insulators it came within a fifth of the measured ordering temperature for 10 of 16 in our first test, but within a quarter for only 3 of 11 in a second, where it gave 0.5 to 5 times the measured one."}, "notes": ["The spins are turned slightly, with all the electrons free to relax, and the energy is mapped on E = −Σ J e·e over pairs of unit vectors, so a positive J favours parallel spins.", "The magnons are from linear spin-wave theory without anisotropy.", "The response is on a k-mesh of 90 points, with 332 empty bands and a smearing of 0.05 eV.", "Moments on 4d and 5d elements, here Ir, often shrink when they're turned far, which this model leaves out. Of the insulators on which we first tested this response against measurement, only one had such spins.", "The Curie–Weiss temperature is much rougher than an ordering temperature, and can have the wrong sign where couplings compete.", "A coupling's neighbours are the number of such pairs that an atom of its first site has, on average.", "With the same couplings, quantum spins S would have mean-field and Curie–Weiss temperatures (S + 1)/S times as large as these classical ones.", "An element's sites are numbered as they come in the structure.", "The values leave out spin–orbit coupling.", "The remaining notes are on the crystal's structure and ground state.", "The magnetic orders were compared without spin–orbit coupling, which is strong on Ir, and can change which is lowest.", "r²SCAN can choose the wrong magnetic order, or give one to a crystal that really has none."], "caution": "Some of these results are doubtful; see the notes after them.", "values": {"neel_temperature_K": 185, "mean_field_temperature_K": 292, "curie_weiss_temperature_K": -214, "model_keeps_the_order": true, "magnon_bandwidth_meV": 119, "fastest_magnon_speed_km_per_s": 52, "slowest_magnon_speed_km_per_s": 26, "mean_spins_with_what_they_induce_μB": {"Ir": 1.55}, "chief_couplings": [{"pair": "Ir–Ir", "distance_Å": 3.64, "neighbours": 2, "spins": "opposed", "J_meV": -20.7}, {"pair": "Ir–Ir", "distance_Å": 5.74, "neighbours": 2, "spins": "opposed", "J_meV": -12.5}, {"pair": "Ir–Ir", "distance_Å": 5.74, "neighbours": 2, "spins": "opposed", "J_meV": 0.5}, {"pair": "Ir–Ir", "distance_Å": 6.22, "neighbours": 2, "spins": "opposed", "J_meV": -0.8}, {"pair": "Ir–Ir", "distance_Å": 7.28, "neighbours": 2, "spins": "parallel", "J_meV": 6.2}, {"pair": "Ir–Ir", "distance_Å": 7.52, "neighbours": 4, "spins": "parallel", "J_meV": -0.7}]}, "structure": {"cell": {"a": 6.779, "b": 9.277, "c": 7.281, "beta": 114.58}, "sites": [["Sr", "4e", 0, 0.3346, 0.25], ["Ga", "4e", 0, 0.6942, 0.25], ["Ir", "4a", 0, 0, 0], ["O", "4e", 0, 0.0705, 0.25], ["O", "8f", 0.0989, 0.2014, 0.5936], ["O", "8f", 0.2012, 0.4377, 0.9216]], "relaxed_in": "r²SCAN", "starting_structure": "a calculated one from the Alexandria database"}, "ground_state": {"method": "r²SCAN", "program": "dft", "energy_above_hull_meV_per_atom": 27, "magnetic_order": "antiferromagnetic"}, "notes_on_the_results": {"notes": ["With all its spins parallel, the crystal lies 26 meV per spin above this order in r²SCAN, which is far less than in the model. So its spins don't follow the model, and none of these values can be relied on.", "In this calculation it is an insulator. That is judged on a k-mesh, between whose points so narrow a gap may close. The moment on O3 (0.13 μB) counts as induced, and not as a spin.", "All of one atom's couplings add up to: Ir +75.5 meV. In such a sum each counts as positive where it favours this order. The model fades them out between 7 and 14 Å, and each sum is of the faded ones, though the chief couplings are given whole. In the model, parallel spins lie 65 meV per spin above this order, with the structure held.", "In the model this order is stable against every small turn, so no spiral, canting or other order lies lower.", "The remaining notes are on the crystal's structure and ground state.", "Against the structure on which the magnetic orders were first compared, the lowest one's relaxation shifts atoms by up to 0.10 Å.", "The ground state's band edges weren't searched for again with spin–orbit coupling, so its gap with that may be too wide.", "Without a U, the gap in r²SCAN of a compound with moments on an open d shell can be several times too narrow.", "By the formula's charges, its Ir has four 5d electrons, and in an octahedron spin–orbit coupling usually leaves such an ion with no moment (J = 0). So the real crystal may well have no moments on Ir, and no order of them. In our tests K₂OsBr₆ and Ba₂YIrO₆ kept their moments even with the coupling, though both are really non-magnetic (Warzanowski et al., doi:10.1103/PhysRevB.108.125120, 2023; and Hammerath et al., arXiv:1707.06027, 2017)."]}, "run_times": {"this_property": ["r²SCAN single point (32 atoms, 40 k-points, spin-polarised, light settings): 15 s on 16 vCPUs (AMD EPYC).", "r²SCAN single point with exchange couplings (32 atoms, 90 k-points, spin-polarised): 24 min on 16 vCPUs (AMD EPYC).", "UppASD, classical Heisenberg Monte Carlo temperature scan with the model's ground state and spin waves (4 spins and 212 couplings per cell, supercells of some thousands of spins): 16 s on 16 vCPUs (Intel Xeon).", "Together these used 6.5 vCPU-hours."]}}